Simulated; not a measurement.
{"formula": "LiZn4P3", "space_group": "R-3m", "property": "relaxed structure and formation energy", "method": {"name": "r²SCAN", "program": "dft", "known_error": "On compounds other than oxides and halides in our tests, it missed measured formation enthalpies by 0.06 eV per atom and volumes by 1.6% on average. Its competing phases and elements may have used any of our builds. Put on one zero, their energies agreed within 0.13 meV per atom in nine of ten, but about one magnetic run in fifty ended in another state."}, "notes": ["A learned potential took the relaxation's first steps, and DFT finished it. No distortion of lower symmetry was looked for, except any that an order of spins or orbitals brings, so the crystal may be unstable against one.", "The hull is built from a list of measured and predicted phases of these elements, in the same method. Most of those were relaxed by a learned potential and then loosely by DFT, which in a few left the potential's cell as it was.", "A label such as Zn1 counts that element's sites, in the structure's order.", "The formation energy is relative to bcc Li, hcp Zn and black P (measured enthalpies usually start from red P or else from white P, which lies higher)."], "caution": "Some of these results are doubtful; see the notes after them.", "values": {"formation_energy_eV_per_atom": -0.388, "energy_above_hull_meV_per_atom": 31, "cohesive_energy_eV_per_atom": 2.59, "band_gap_eV": 0.67, "gap_is_direct": false, "least_direct_gap_eV": 1.4, "density_g_per_cm3": 4.32, "volume_Å3_per_atom": 17.35, "magnetic_order": "none", "dimensions_of_bonding": 3, "is_polar": false, "nearest_neighbours_Å": {"Zn–P": 2.32, "Li–P": 2.84}, "neighbours": {"Li": "6 P at 2.84 Å [LiP₆ octahedron]", "Zn1": "4 P (1 at 2.37 and 3 at 2.51 Å) and 6 Zn at 3.08 Å [ZnP₄ tetrahedron, angles 104 to 114°]", "Zn2": "4 P (3 at 2.32 and 1 at 3.08 Å), 3 Li at 3.04 Å and 3 Zn at 3.08 Å [1 more P at 3.67 Å]", "P1": "8 Zn (6 at 2.51 and 2 at 3.08 Å)", "P2": "4 Zn (3 at 2.32 and 1 at 2.37 Å) and 3 Li at 2.84 Å"}, "shortest_distances_of_other_pairs_Å": {"Li–Li": 3.97}, "lowest_mixture_of_other_formulas": [{"formula": "Zn3P2", "space_group": "P4_2/nmc", "share_of_atoms": 0.625, "formation_energy_eV_per_atom": -0.277, "structure_is_from": "the Materials Project"}, {"formula": "LiZnP", "space_group": "F-43m", "share_of_atoms": 0.375, "formation_energy_eV_per_atom": -0.656, "structure_is_from": "the Materials Project"}], "energy_above_that_mixture_meV_per_atom": 31}, "structure": {"cell": {"a": 3.974, "c": 30.449}, "sites": [["Li", "3a", 0, 0, 0], ["Zn", "6c", 0, 0, 0.2004], ["Zn", "6c", 0, 0, 0.3987], ["P", "3b", 0, 0, 0.5], ["P", "6c", 0, 0, 0.2782]], "relaxed_in": "r²SCAN", "before_relaxation": {"source": "a guess, made by putting other elements into another crystal's structure, and relaxing or resizing it with learned potentials", "space_group": "R-3m", "cell": {"a": 3.977, "c": 30.321}, "sites": [["Li", "3a", 0, 0, 0], ["Zn", "6c", 0, 0, 0.1999], ["Zn", "6c", 0, 0, 0.401], ["P", "3b", 0, 0, 0.5], ["P", "6c", 0, 0, 0.278]]}}, "notes_on_the_results": {"notes": ["With a gap as narrow as this crystal's, r²SCAN can put the wrong valley lowest, as it does in Ge.", "Through its 6 P, Li shares edges with 6 Li and 6 Zn, and corners with 12 Zn. Through its 4 P, Zn1 shares edges with 6 Zn, and corners with 3 Li and 12 Zn (Zn–P–Zn 104 to 180°). Through its 4 P, Zn2 shares edges with 3 Li and 3 Zn, and corners with 3 Li and 10 Zn (Zn–P–Zn 114 to 180°).", "Learned potentials relaxed some other structures of this formula and put them higher, and DFT didn't calculate them. The nearest is in space group P4/mmm, and is estimated to lie about 135 meV per atom higher.", "The relaxed crystal is itself among the listed phases, one built by analogy with a form of KZn₄P₃.", "No moments survive from a start with parallel spins.", "The band gap is indirect, from Γ to the zone-boundary point k = (0.5, 0, 0.5). The least direct gap lies at Γ. Here k is in the reciprocal axes of the conventional cell.", "At its size, the gap in r²SCAN is typically 20 to 40% too narrow, by our tests, and can be under half the real one."]}, "run_times": {"relaxation_and_ground_state": ["The learned potential PET-MAD, first guess at the structure, which DFT may not use (8 atoms): 10 s on 4 vCPUs (Intel Xeon).", "r²SCAN single point, 2 runs (8 atoms): 11 s (392 k-points) and 12 s (100 k-points, spin-polarised) on 4 vCPUs (Intel Xeon).", "r²SCAN relaxation (8 atoms, 169 k-points, 7 steps): 20 s on 4 vCPUs (Intel Xeon).", "r²SCAN relaxation (8 atoms, 338 k-points, 2 steps): 5 s on 16 vCPUs (Intel Xeon).", "r²SCAN single point with band energies, 2 runs (8 atoms, 169 k-points): 5 s (bands at 13 k-points) and 16 s (bands at 105 k-points) on 4 vCPUs (Intel Xeon).", "Together these used 6.3 vCPU-minutes."]}}